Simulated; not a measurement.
{"formula": "BaMgZn4Al2", "space_group": "R-3m", "property": "Bader charges", "method": {"name": "r²SCAN, with Bader's analysis of the density", "program": "our DFT code", "known_error": "In our tests on over 100 crystals, our DFT code's and VASP's mean charges of an element differed by 0.01 e in the median, and by about 0.3 e at most, in perchlorates, where our DFT code's match a calculation with all the electrons."}, "notes": ["Sites are numbered by element in the order of the structure's list, and are given only where an element's atoms differ by 0.05 e or more.", "A Bader charge is not an oxidation state: in a salt it's usually smaller, and in an alloy it also counts how the atoms share the space.", "Our own script averages the atoms' charges, and gives any maximum of the density on a bond between two like atoms of a non-metal or metalloid to those atoms.", "Electrons between the atoms, as in an electride, count as an atom's unless the density has a maximum there."], "values": {"mean_charges_e": {"Ba": 1.18, "Mg": 1.57, "Zn": -0.97, "Al": 0.56}, "charges_of_unlike_sites_e": {"Zn1": -1.01, "Zn2": -0.92}, "mean_basin_volumes_Å3": {"Ba": 29.9, "Mg": 6.3, "Zn": 24.1, "Al": 16.9}}, "structure": {"cell": {"a": 4.369, "c": 30.17}, "sites": [["Ba", "3a", 0, 0, 0], ["Mg", "3b", 0, 0, 0.5], ["Zn", "6c", 0, 0, 0.1231], ["Zn", "6c", 0, 0, 0.4089], ["Al", "6c", 0, 0, 0.2323]], "relaxed_in": "r²SCAN", "starting_structure": "a calculated one from the Alexandria database"}, "ground_state": {"method": "r²SCAN", "program": "our DFT code", "energy_above_hull_meV_per_atom": 110, "magnetic_order": "none"}, "run_times": {"this_property": ["Our DFT code, r²SCAN single point with Bader charges (8 atoms, 675 k-points): 34 s on 4 vCPUs (Intel Xeon)."]}}